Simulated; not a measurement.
{"property": "XPS core-level shifts at a defect", "host": "bulk 2H-WSe₂", "formula": "WSe2", "space_group": "P6_3/mmc", "defect": "Nb on a site of W next to P on a site of Se", "symbol": "Nb_W–P_Se(0)", "charge": 0, "series": ["Core-level shifts of Nb in bulk 2H-WSe₂"], "method": "Every value is calculated by DFT, and not measured, in the plane-wave PAW program VASP 6.6.1. The cell has 120 sites, on the measured lattice (Schutte et al., Journal of Solid State Chemistry, 1987, doi:10.1016/0022-4596(87)90057-0), with one mean-value k-point, a cutoff of 320 eV and the PAW files Nb_sv, P_GW, Se_GW and W_sv. The start is the lowest state of this charge in an earlier search of many sites, shapes and spins, in r²SCAN and HSE06. Its relaxation is in the meta-GGA r²SCAN, as a closed shell. That state's bonds, charges and core levels are used to choose at most three atoms, within 5.5 Å of the defect. On that structure, r²SCAN, the screened hybrid HSE06 and the GGA PBEsol give each one's binding energy as the difference of two total energies (ΔSCF), without and with a whole core hole. Its electron leaves the cell, the valence electrons relax, and the atoms and the other core electrons are held. The hole has no spin, and there is no spin–orbit coupling. Such an energy holds a constant of the PAW file, so only its shift is given, from a reference in the same supercell. Our own code aligns each cell with the perfect one by its far atoms' core levels, and takes out the potential of a charged defect's images, as Kumagai and Oba's point charges (Phys. Rev. B 89, 195205) in the crystal's calculated static permittivity. Bader charges are from critic2, with the smooth valence density summed in the whole density's basins, so they can differ from all-electron ones. The warm-ups start from neutral atoms' density, which in a charged cell draws a harmless warning from VASP's mixer (BRMIX).", "definitions": "A positive shift is to a higher binding energy. It's that between two peaks of one sample, with one Fermi level, in the limit of few defects. A defect that moves the Fermi level also moves all the peaks together, which isn't counted. A charged defect's own potential is counted, with no screening by free carriers or by a nearby defect of the other sign. The initial-state part is from the Kohn–Sham core level in the ground state, and the screening part is the rest, which is negative where the electrons screen the hole better than at the reference. The final state is the one that an SCF with a closed shell reached, and there are no satellites, widths or intensities. Few atoms lie beside a dilute defect, so a shift doesn't show that its peak could be seen. A small v is a vacancy.", "lab_check": "This method missed its lab check, whose mark was a mean miss of 25%. On 36 shifts of a host's atom with one or two known bonds changed, r²SCAN's mean miss was 0.63 eV, or 56% of the measured shifts' mean size (59% in HSE06 and 52% in PBEsol). Of the 34 that were measured at 0.3 eV or more, it gave 33 the right sign and 1 almost no shift, but it gave the smaller shift of Si–H in silicon the wrong sign. All are lines of O, C, Si, Ge or As, so no metal's line was checked, and none was measured at a lone defect in a bulk crystal. They are of the same bond at a surface, at an interface or in a film, where its strain, screening and charge differ. Our shift was too large in 13 of the 14 where our defect was charged (mostly O–H), and too small in 15 of the 22 where it was neutral. On 6 shifts between two forms of a guest, mostly in heavily doped or implanted samples, r²SCAN's mean miss was 2.55 eV (89%), with every sign right. Most of that miss is from two shifts in SiO₂ between forms of opposite charge, which it made about 2.5 times too large.", "known_error": "In our tests in r²SCAN, a cell about twice as large moved 35 shifts at 16 charged defects by a mean 0.02 eV (1.5% of their mean size) and at most 0.08, and 12 shifts at 6 neutral ones by a mean 0.04 eV (6%) and at most 0.15, at a deep defect in silicon. A cutoff of 600 eV with harder PAW files for the light elements moved 20 shifts by a mean 0.01 eV (0.7%). Like atoms' core levels in the perfect cells differ by up to 0.04 eV, and mostly by under 0.01, so a shift of under 0.1 eV means little. Searching 61 defects again, with three times the random moves, found a lower state at 7 of their 183 stable charges (4%).", "notes": ["In our tests on a few gas molecules, the frozen core of this PAW file for P made P 2p shifts about 8% larger than all-electron ΔSCF's in PySCF."], "lines": [{"line": "Nb 3d", "atom": "Nb1", "which": "the defect's own Nb", "neighbours_in_r²SCAN": "1 P at 2.43 Å and 5 Se at 2.56 to 2.59 Å", "Bader_charge_in_r²SCAN_e": 1.43, "against": "the line of Nb_W(-1) in the same crystal", "shift_eV": {"r²SCAN": 0.17, "PBEsol": 0.17}, "no_value": {"HSE06": "With the core hole, the far atoms feel about half of the usual charge or less, by a rough test of ours. So unless a filled defect level is only polarised, the valence band may have given the defect much of an electron, leaving a hole spread over the cell, whose energy this cell can't give."}, "agreement_between_methods": "The two methods agree on the sign. They span 0.00 eV, or 0% of their mean size.", "parts_in_r²SCAN_eV": {"initial_state": 0.26, "screening": -0.09}, "alignment_and_images_included_in_r²SCAN_eV": 0.2, "reference_sites_in_r²SCAN": [{"neighbours": "6 Se at 2.56 Å and 6 W at 3.29 to 3.30 Å", "Bader_charge_e": 1.42}]}, {"line": "P 2p", "atom": "P2", "which": "the defect's own P", "neighbours_in_r²SCAN": "2 W at 2.38 Å and 1 Nb at 2.43 Å", "Bader_charge_in_r²SCAN_e": -0.61, "against": "the line of P_Se(-1) in the same crystal", "no_value": {"r²SCAN": "With the core hole, holes spilt into the valence band."}}, {"line": "Se 3d", "atom": "Se9", "which": "the Se whose bonds the defect changes most, or one of several such, which is on or near a site of its own, 2.6 Å from the nearest part of the defect", "neighbours_in_r²SCAN": "2 W at 2.53 Å, 1 Nb at 2.59 Å and 1 P at 3.21 Å", "Bader_charge_in_r²SCAN_e": -0.6, "against": "the line of Se in the perfect crystal", "no_value": {"r²SCAN": "With the core hole, the far atoms feel about half of the usual charge or less, by a rough test of ours. So unless a filled defect level is only polarised, the valence band may have given the defect much of an electron, leaving a hole spread over the cell, whose energy this cell can't give."}}], "structure_in_r²SCAN": {"shape": "One Nb lies on a 6-fold site of W, with 1 P at 2.43 Å, 5 Se at 2.56 to 2.59 Å and 2 W at 3.28 Å. One P lies on a 3-fold site of Se, with 2 W at 2.38 Å and 1 Nb at 2.43 Å. Those two atoms are 2.43 Å apart.", "largest_force_eV_per_Å": 0.03, "triplet_above_the_closed_shell_at_this_structure_and_k_point_eV": 0.27, "nearest_and_most_shifted_atoms": {"columns": "atom, x, y and z (Å from the defect's middle), Bader charge (e), and initial-state shift (eV; Nb 3d, P 2p, Se 3d and W 4f) from its own site in the perfect crystal, or for one of the defect's own atoms from its reference", "rows": ["Nb1 0.836 -0.482 0.740 +1.43 +0.26", "P2 -0.836 0.482 -0.740 -0.61 +0.56", "W3 -0.830 2.341 0.750 +1.05 -0.32", "W4 -2.445 -0.451 0.749 +1.05 -0.31", "Se5 0.837 -2.425 -0.924 -0.60 -0.30", "Se6 2.523 0.489 -0.921 -0.60 -0.30", "Se7 2.521 0.490 2.428 -0.61 -0.36", "Se8 0.835 -2.427 2.428 -0.61 -0.37", "Se9 -0.830 0.480 2.467 -0.60 -0.42", "Se10 -2.460 3.304 -0.912 -0.54 -0.10", "Se11 -2.429 -2.367 -0.905 -0.55 -0.10", "Se12 -4.101 0.474 -0.910 -0.54 -0.10", "Se13 0.840 3.290 -0.903 -0.55 -0.11", "W14 2.480 -3.349 0.752 +1.07 -0.14", "W15 4.143 -0.477 0.754 +1.07 -0.13", "W16 -0.803 -3.361 0.746 +1.08 -0.13", "Se17 -2.462 3.306 2.427 -0.55 -0.15"]}, "references": {"Nb_W(-1)": "One Nb lies on a 6-fold site of W, with 6 Se at 2.56 Å and 6 W at 3.29 to 3.30 Å.", "P_Se(-1)": "One P lies on a 3-fold site of Se, with 3 W at 2.44 Å."}, "primitive_cell_Å": ["3.2820 0.0000 0.0000", "-1.6410 2.8423 0.0000", "0.0000 0.0000 12.9600"], "supercell_matrix": [[0, -4, 0], [1, 0, 1], [-5, -3, 0]], "nearest_image_Å": 13.1}, "run_times": ["r²SCAN relaxation in VASP, with core levels and a triplet's single point, 3 runs (120 atoms): 562 to 618 s each on 16 vCPUs (AMD EPYC, Intel Xeon).", "r²SCAN relaxation of the perfect cell in VASP, with core levels (120 atoms): 341 s on 16 vCPUs (AMD EPYC).", "r²SCAN single point in VASP, and its Bader charges in critic2, 4 runs (120 atoms): 157 to 212 s each on 16 vCPUs (AMD EPYC, Intel Xeon).", "r²SCAN single points without a core hole and with each, in VASP, from a semilocal warm-up, 4 runs (120 atoms): 286 to 468 s each on 16 vCPUs (AMD EPYC, Intel Xeon).", "HSE06 single point without a core hole, in VASP, from a semilocal warm-up, 3 runs (120 atoms): 984 to 1,403 s each on 16 vCPUs (AMD EPYC, Intel Xeon).", "HSE06 single point with a core hole, in VASP, from a semilocal warm-up, 3 runs (120 atoms): 1,020 to 1,481 s each on 16 vCPUs (AMD EPYC).", "PBEsol single points without a core hole and with each, in VASP, from a semilocal warm-up, 3 runs (120 atoms): 219 to 608 s each on 16 vCPUs (AMD EPYC, Intel Xeon).", "PBEsol single point without a core hole, in VASP, from a semilocal warm-up (120 atoms): 109 s on 16 vCPUs (AMD EPYC)."]}